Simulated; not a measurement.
{"series": "Core levels of the products of the adsorption of SO2 on Si(100)", "what_changes": "how the surface is ended", "about": "These values are gathered from the members' own records, and the series may have further members that aren't given here. A pair of members is compared in the methods that have both. The methods disagree on it if two put it in opposite orders, each by more than any stated margin, and it's otherwise too close to tell if one is within that margin. Signs are counted likewise. A percentage is null where the mean size is within the margin. Agreement between methods doesn't show that they're right.", "quantities": [{"quantity": "S 2p3/2 binding energy from the clean face's vacuum level, in eV", "methods_and_checks": ["Plane-wave PAW DFT in VASP 6.6.1, as the difference of total energies with and without a core hole, corrected on a surface for the hole's periodic images. Each functional takes the same structure, which r²SCAN+rVV10 in our DFT code relaxed, mostly from a learned potential's proposal. Each element's binding energies are tied to one measured line, so the functionals' agreement on their size shows little, and it's their changes between members that test them. The runs have a frozen core, and on our test molecules r²SCAN's 2p shifts of Al, Si, P and S were on average 6 to 7% larger than all-electron PySCF's, by up to 0.6 eV, and some metals' were off by as large a share or more. A small shift whose initial- and final-state parts nearly cancel can be off by a larger one. A member with unlike atoms of an element gives the sort that its note names. Unless the quantity names an element, that atom can be of another element from one member to the next, as the one that binds comes first. Outside metals each face has its own zero, its vacuum level, so a change of binding energy between faces includes that of their potentials, and spectra wouldn't show it as it stands. Members can differ in their site and coverage, and their own records have the known errors."], "members": [{"member": "Si(100)-(2×1), with one Cl on each dimer atom", "note": "2p3/2 of S in O2S, bonded to 2 O, and to Si of the surface; its own record has a doubt; its sort is unchecked against measurements. Its energy was slow to settle, probably as electrons drifted into a level that the hole pulls down, so every functional's value may include some or all of that transfer.", "r²SCAN": 170.93, "HSE06": 171.11, "PBEsol": 170.72}, {"member": "Si(100)-(2×1), with one H on each dimer atom", "note": "2p3/2 of S in O2S, bonded to 2 O, and to Si of the surface; its own record has a doubt; its sort is unchecked against measurements. Its energy was slow to settle, probably as electrons drifted into a level that the hole pulls down, so every functional's value may include some or all of that transfer.", "r²SCAN": 170.0, "HSE06": 170.08, "PBEsol": 169.85}, {"member": "Si(100)-(2×1), with one OH and one H on each dimer, and every OH on the same side of the row", "note": "2p3/2 of S in O2S, bonded to 2 O; its own record has a doubt; its sort is unchecked against measurements. Its energy was slow to settle, probably as electrons drifted into a level that the hole pulls down, so every functional's value may include some or all of that transfer.", "r²SCAN": 169.32, "HSE06": 169.5, "PBEsol": 169.22}], "agreement": {"margin": 0.1, "all methods": {"on_each_member's_sign": {"agree": 3, "disagree": 0}, "on_each_pair's_order": {"agree": 3, "disagree": 0}}, "HSE06 against r²SCAN": {"on_each_member's_sign": {"agree": 3, "disagree": 0}, "on_each_pair's_order": {"agree": 3, "disagree": 0}, "mean_difference": 0.147, "mean_absolute_difference_as_percent_of_the_mean_size": 0.1, "mean_absolute_difference_in_changes_between_members_as_percent_of_their_mean_size": 6.2}, "PBEsol against r²SCAN": {"on_each_member's_sign": {"agree": 3, "disagree": 0}, "on_each_pair's_order": {"agree": 3, "disagree": 0}, "mean_difference": -0.153, "mean_absolute_difference_as_percent_of_the_mean_size": 0.1, "mean_absolute_difference_in_changes_between_members_as_percent_of_their_mean_size": 6.8}}}, {"quantity": "shift from free SO2's S bonded to 2 O, in eV", "methods_and_checks": ["Plane-wave PAW DFT in VASP 6.6.1, as the difference of total energies with and without a core hole, corrected on a surface for the hole's periodic images. Each functional takes the same structure, which r²SCAN+rVV10 in our DFT code relaxed, mostly from a learned potential's proposal. Each element's binding energies are tied to one measured line, so the functionals' agreement on their size shows little, and it's their changes between members that test them. The runs have a frozen core, and on our test molecules r²SCAN's 2p shifts of Al, Si, P and S were on average 6 to 7% larger than all-electron PySCF's, by up to 0.6 eV, and some metals' were off by as large a share or more. A small shift whose initial- and final-state parts nearly cancel can be off by a larger one. A member with unlike atoms of an element gives the sort that its note names. Unless the quantity names an element, that atom can be of another element from one member to the next, as the one that binds comes first. Outside metals each face has its own zero, its vacuum level, so a change of binding energy between faces includes that of their potentials, and spectra wouldn't show it as it stands. Members can differ in their site and coverage, and their own records have the known errors."], "members": [{"member": "Si(100)-(2×1), with one Cl on each dimer atom", "note": "2p3/2 of S in O2S, bonded to 2 O, and to Si of the surface; counted from free SO2's S bonded to 2 O; its own record has a doubt; its sort is unchecked against measurements. Its energy was slow to settle, probably as electrons drifted into a level that the hole pulls down, so every functional's value may include some or all of that transfer.", "r²SCAN": -3.82, "HSE06": -3.86, "PBEsol": -3.81}, {"member": "Si(100)-(2×1), with one H on each dimer atom", "note": "2p3/2 of S in O2S, bonded to 2 O, and to Si of the surface; counted from free SO2's S bonded to 2 O; its own record has a doubt; its sort is unchecked against measurements. Its energy was slow to settle, probably as electrons drifted into a level that the hole pulls down, so every functional's value may include some or all of that transfer.", "r²SCAN": -4.75, "HSE06": -4.89, "PBEsol": -4.69}, {"member": "Si(100)-(2×1), with one OH and one H on each dimer, and every OH on the same side of the row", "note": "2p3/2 of S in O2S, bonded to 2 O; counted from free SO2's S bonded to 2 O; its own record has a doubt; its sort is unchecked against measurements. Its energy was slow to settle, probably as electrons drifted into a level that the hole pulls down, so every functional's value may include some or all of that transfer.", "r²SCAN": -5.42, "HSE06": -5.46, "PBEsol": -5.32}], "agreement": {"margin": 0.1, "all methods": {"on_each_member's_sign": {"agree": 3, "disagree": 0}, "on_each_pair's_order": {"agree": 3, "disagree": 0}}, "HSE06 against r²SCAN": {"on_each_member's_sign": {"agree": 3, "disagree": 0}, "on_each_pair's_order": {"agree": 3, "disagree": 0}, "mean_difference": -0.0733, "mean_absolute_difference_as_percent_of_the_mean_size": 1.6, "mean_absolute_difference_in_changes_between_members_as_percent_of_their_mean_size": 6.2}, "PBEsol against r²SCAN": {"on_each_member's_sign": {"agree": 3, "disagree": 0}, "on_each_pair's_order": {"agree": 3, "disagree": 0}, "mean_difference": 0.0567, "mean_absolute_difference_as_percent_of_the_mean_size": 1.2, "mean_absolute_difference_in_changes_between_members_as_percent_of_their_mean_size": 5.6}}}, {"quantity": "O 1s binding energy from the clean face's vacuum level, in eV", "methods_and_checks": ["Plane-wave PAW DFT in VASP 6.6.1, as the difference of total energies with and without a core hole, corrected on a surface for the hole's periodic images. Each functional takes the same structure, which r²SCAN+rVV10 in our DFT code relaxed, mostly from a learned potential's proposal. Each element's binding energies are tied to one measured line, so the functionals' agreement on their size shows little, and it's their changes between members that test them. The runs have a frozen core, and on our test molecules r²SCAN's 2p shifts of Al, Si, P and S were on average 6 to 7% larger than all-electron PySCF's, by up to 0.6 eV, and some metals' were off by as large a share or more. A small shift whose initial- and final-state parts nearly cancel can be off by a larger one. A member with unlike atoms of an element gives the sort that its note names. Unless the quantity names an element, that atom can be of another element from one member to the next, as the one that binds comes first. Outside metals each face has its own zero, its vacuum level, so a change of binding energy between faces includes that of their potentials, and spectra wouldn't show it as it stands. Members can differ in their site and coverage, and their own records have the known errors."], "members": [{"member": "Si(100)-(2×1), with one Cl on each dimer atom", "note": "1s of O in O2S, bonded to S, and to Si of the surface; its sort is unchecked against measurements", "r²SCAN": 537.47, "HSE06": 537.46, "PBEsol": 537.44}, {"member": "Si(100)-(2×1), with one H on each dimer atom", "note": "1s of O in O2S, bonded to S, and to Si of the surface; its sort is unchecked against measurements", "r²SCAN": 536.33, "HSE06": 536.22, "PBEsol": 536.36}, {"member": "Si(100)-(2×1), with one OH and one H on each dimer, and every OH on the same side of the row", "note": "1s of O in O2S, bonded to S, and to Si of the surface; its sort is unchecked against measurements", "r²SCAN": 536.64, "HSE06": 536.59, "PBEsol": 536.66}], "agreement": {"margin": 0.1, "all methods": {"on_each_member's_sign": {"agree": 3, "disagree": 0}, "on_each_pair's_order": {"agree": 3, "disagree": 0}}, "HSE06 against r²SCAN": {"on_each_member's_sign": {"agree": 3, "disagree": 0}, "on_each_pair's_order": {"agree": 3, "disagree": 0}, "mean_difference": -0.0567, "mean_absolute_difference_as_percent_of_the_mean_size": 0.0, "mean_absolute_difference_in_changes_between_members_as_percent_of_their_mean_size": 8.8}, "PBEsol against r²SCAN": {"on_each_member's_sign": {"agree": 3, "disagree": 0}, "on_each_pair's_order": {"agree": 3, "disagree": 0}, "mean_difference": 0.00667, "mean_absolute_difference_as_percent_of_the_mean_size": 0.0, "mean_absolute_difference_in_changes_between_members_as_percent_of_their_mean_size": 5.3}}}, {"quantity": "shift from free SO2's O bonded to S, in eV", "methods_and_checks": ["Plane-wave PAW DFT in VASP 6.6.1, as the difference of total energies with and without a core hole, corrected on a surface for the hole's periodic images. Each functional takes the same structure, which r²SCAN+rVV10 in our DFT code relaxed, mostly from a learned potential's proposal. Each element's binding energies are tied to one measured line, so the functionals' agreement on their size shows little, and it's their changes between members that test them. The runs have a frozen core, and on our test molecules r²SCAN's 2p shifts of Al, Si, P and S were on average 6 to 7% larger than all-electron PySCF's, by up to 0.6 eV, and some metals' were off by as large a share or more. A small shift whose initial- and final-state parts nearly cancel can be off by a larger one. A member with unlike atoms of an element gives the sort that its note names. Unless the quantity names an element, that atom can be of another element from one member to the next, as the one that binds comes first. Outside metals each face has its own zero, its vacuum level, so a change of binding energy between faces includes that of their potentials, and spectra wouldn't show it as it stands. Members can differ in their site and coverage, and their own records have the known errors."], "members": [{"member": "Si(100)-(2×1), with one Cl on each dimer atom", "note": "1s of O in O2S, bonded to S, and to Si of the surface; counted from free SO2's O bonded to S; its sort is unchecked against measurements", "r²SCAN": -2.4, "HSE06": -2.39, "PBEsol": -2.5}, {"member": "Si(100)-(2×1), with one H on each dimer atom", "note": "1s of O in O2S, bonded to S, and to Si of the surface; counted from free SO2's O bonded to S; its sort is unchecked against measurements", "r²SCAN": -3.54, "HSE06": -3.62, "PBEsol": -3.58}, {"member": "Si(100)-(2×1), with one OH and one H on each dimer, and every OH on the same side of the row", "note": "1s of O in O2S, bonded to S, and to Si of the surface; counted from free SO2's O bonded to S; its sort is unchecked against measurements", "r²SCAN": -3.23, "HSE06": -3.26, "PBEsol": -3.28}], "agreement": {"margin": 0.1, "all methods": {"on_each_member's_sign": {"agree": 3, "disagree": 0}, "on_each_pair's_order": {"agree": 3, "disagree": 0}}, "HSE06 against r²SCAN": {"on_each_member's_sign": {"agree": 3, "disagree": 0}, "on_each_pair's_order": {"agree": 3, "disagree": 0}, "mean_difference": -0.0333, "mean_absolute_difference_as_percent_of_the_mean_size": 1.3, "mean_absolute_difference_in_changes_between_members_as_percent_of_their_mean_size": 7.9}, "PBEsol against r²SCAN": {"on_each_member's_sign": {"agree": 3, "disagree": 0}, "on_each_pair's_order": {"agree": 3, "disagree": 0}, "mean_difference": -0.0633, "mean_absolute_difference_as_percent_of_the_mean_size": 2.1, "mean_absolute_difference_in_changes_between_members_as_percent_of_their_mean_size": 5.3}}}, {"quantity": "shift from the substrate's own line, of a surface atom that the species has changed, in eV", "methods_and_checks": ["Plane-wave PAW DFT in VASP 6.6.1, as the difference of total energies with and without a core hole, corrected on a surface for the hole's periodic images. Each functional takes the same structure, which r²SCAN+rVV10 in our DFT code relaxed, mostly from a learned potential's proposal. Each element's binding energies are tied to one measured line, so the functionals' agreement on their size shows little, and it's their changes between members that test them. The runs have a frozen core, and on our test molecules r²SCAN's 2p shifts of Al, Si, P and S were on average 6 to 7% larger than all-electron PySCF's, by up to 0.6 eV, and some metals' were off by as large a share or more. A small shift whose initial- and final-state parts nearly cancel can be off by a larger one. A member with unlike atoms of an element gives the sort that its note names. Unless the quantity names an element, that atom can be of another element from one member to the next, as the one that binds comes first. Outside metals each face has its own zero, its vacuum level, so a change of binding energy between faces includes that of their potentials, and spectra wouldn't show it as it stands. Members can differ in their site and coverage, and their own records have the known errors."], "members": [{"member": "Si(100)-(2×1), with one Cl on each dimer atom", "note": "2p3/2 of surface Si bonded to Cl and 2 Si, and to O of the species; its sort is unchecked against measurements", "r²SCAN": 1.65, "HSE06": 1.63, "PBEsol": 1.47}, {"member": "Si(100)-(2×1), with one H on each dimer atom", "note": "2p3/2 of surface Si bonded to H and 2 Si, and to O of the species; its sort is unchecked against measurements", "r²SCAN": 1.2, "HSE06": 1.17, "PBEsol": 1.05}, {"member": "Si(100)-(2×1), with one OH and one H on each dimer, and every OH on the same side of the row", "note": "2p3/2 of surface Si bonded to H and 2 Si, and to O of the species; its sort is unchecked against measurements", "r²SCAN": 1.15, "HSE06": 1.12, "PBEsol": 0.99}], "agreement": {"margin": 0.1, "all methods": {"on_each_member's_sign": {"agree": 3, "disagree": 0}, "on_each_pair's_order": {"agree": 2, "disagree": 0, "too_close_to_tell": 1}}, "HSE06 against r²SCAN": {"on_each_member's_sign": {"agree": 3, "disagree": 0}, "on_each_pair's_order": {"agree": 2, "disagree": 0, "too_close_to_tell": 1}, "mean_difference": -0.0267, "mean_absolute_difference_as_percent_of_the_mean_size": 2.0, "mean_absolute_difference_in_changes_between_members_as_percent_of_their_mean_size": 2.0}, "PBEsol against r²SCAN": {"on_each_member's_sign": {"agree": 3, "disagree": 0}, "on_each_pair's_order": {"agree": 2, "disagree": 0, "too_close_to_tell": 1}, "mean_difference": -0.163, "mean_absolute_difference_as_percent_of_the_mean_size": 12.2, "mean_absolute_difference_in_changes_between_members_as_percent_of_their_mean_size": 6.0}}}]}